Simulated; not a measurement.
{"formula": "K4PH", "space_group": "C2/c", "property": "electric field gradients and quadrupole couplings", "method": {"name": "r²SCAN+rVV10", "program": "dft", "known_error": "In our tests on 74 crystals, 83 quadrupole couplings of various elements lay typically 10% from the measured ones, and within 25% four times in five, though small ones can be far off."}, "notes": ["The gradients are for atoms at rest. Vzz is the tensor's principal value of largest size. A coupling is the size of eQVzz/h, for the isotope's tabulated quadrupole moment Q (Stone, IAEA, INDC(NDS)-0833, 2021). A site's number counts its element's sites in the structure's order.", "Our tests had no ²H."], "caution": "Some of these results are doubtful; see the notes after them.", "values": {"sites": {"K1": {"Vzz_1e21_V_per_m2": 4.13, "asymmetry": 0.68, "Vzz_axis": "at 81° to the line to its nearest atom, an H", "isotope": "39K", "quadrupole_coupling_size_MHz": 6.01, "highest_NQR_line_MHz": 3.23}, "K2": {"Vzz_1e21_V_per_m2": 2.58, "asymmetry": 0.71, "Vzz_axis": "at 69° to the line to its nearest atom, an H", "isotope": "39K", "quadrupole_coupling_size_MHz": 3.77, "highest_NQR_line_MHz": 2.04}, "P": {"Vzz_1e21_V_per_m2": 2.52, "asymmetry": 0.34}, "H": {"Vzz_1e21_V_per_m2": 0.02, "asymmetry": 0.95, "isotope": "2H", "quadrupole_coupling_size_MHz": 0.0014, "highest_NQR_line_MHz": 0.0014}}}, "structure": {"cell": {"a": 9.632, "b": 15.564, "c": 7.085, "beta": 128.26}, "sites": [["K", "8f", 0.1411, 0.2063, 0.1222], ["K", "8f", 0.2313, 0.4729, 0.2595], ["P", "4e", 0, 0.6319, 0.25], ["H", "4e", 0, 0.0769, 0.25]], "relaxed_in": "r²SCAN+rVV10", "starting_structure": "a calculated one from the Alexandria database"}, "ground_state": {"method": "r²SCAN+rVV10", "program": "dft", "energy_above_hull_meV_per_atom": 56, "magnetic_order": "none"}, "notes_on_the_results": {"notes": ["Where the asymmetry is near 1, Vzz's sign and axis say little.", "The remaining notes are on the crystal's structure and ground state.", "At its size, the gap in r²SCAN+rVV10 is typically 20 to 40% too narrow, by our tests, and can be under half the real one."]}, "run_times": {"this_property": ["r²SCAN+rVV10 single point with electric field gradients (12 atoms, 90 k-points): 10 s on 16 vCPUs (Intel Xeon)."]}}